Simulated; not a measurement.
{"formula": "Sr4Mo3O10", "space_group": "Immm", "property": "Bader charges", "method": {"name": "r²SCAN+U (U = 2.7 eV on Mo), with Bader's analysis of the density", "program": "our DFT code", "known_error": "In our tests on over 100 crystals, our DFT code's and VASP's mean charges of an element differed by 0.01 e in the median, and by about 0.3 e at most, in perchlorates, where our DFT code's match a calculation with all the electrons."}, "notes": ["Sites are numbered by element in the order of the structure's list, and are given only where an element's atoms differ by 0.05 e or more.", "A Bader charge is not an oxidation state: in a salt it's usually smaller, and in an alloy it also counts how the atoms share the space.", "Our own script averages the atoms' charges, and gives any maximum of the density on a bond between two like atoms of a non-metal or metalloid to those atoms.", "Electrons between the atoms, as in an electride, count as an atom's unless the density has a maximum there.", "The remaining notes are on the crystal's structure and ground state.", "r²SCAN+U can choose the wrong magnetic order, or give one to a crystal that really has none.", "With a U, an order of the d orbitals can distort a crystal far more than it really does."], "caution": "The crystal's structure or ground state is in some doubt; see the notes after the results.", "values": {"mean_charges_e": {"Sr": 1.62, "Mo": 2.31, "O": -1.34}, "charges_of_unlike_sites_e": {"O1": -1.27, "O2": -1.34, "O3": -1.35, "O4": -1.42, "O5": -1.28, "O6": -1.35}, "mean_basin_volumes_Å3": {"Sr": 16.5, "Mo": 10.0, "O": 13.3}}, "structure": {"cell": {"a": 3.901, "b": 4.053, "c": 28.985}, "sites": [["Sr", "4i", 0, 0, 0.2955], ["Sr", "4i", 0, 0, 0.4299], ["Mo", "2a", 0, 0, 0], ["Mo", "4i", 0, 0, 0.1411], ["O", "2b", 0, 0.5, 0.5], ["O", "2d", 0.5, 0, 0.5], ["O", "4i", 0, 0, 0.0701], ["O", "4i", 0, 0, 0.2121], ["O", "4j", 0.5, 0, 0.1403], ["O", "4j", 0.5, 0, 0.3598]], "relaxed_in": "r²SCAN+U (U = 2.7 eV on Mo)", "starting_structure": "a calculated one from the Alexandria database"}, "ground_state": {"method": "r²SCAN+U", "program": "our DFT code", "energy_above_hull_meV_per_atom": 26, "magnetic_order": "antiferromagnetic", "kind_of_order_is_decided_in_this_method": false}, "notes_on_the_results": {"notes": ["The remaining notes are on the crystal's structure and ground state.", "The crystal's relaxation began in space group I4/mmm with 17 atoms in the primitive cell, and didn't keep that symmetry.", "The crystal lies 26 meV per atom above another structure of this formula, one built by analogy with a form of Sr₄Zr₃O₁₀, in space group Pbca.", "The magnetic order is in doubt, since the runs that ranked the orders may have filled the orbitals differently.", "The crystal comes out as a metal with its U, which suits insulators: a U favours moments, and an order of charges or orbitals that would open a gap can be missed."]}, "run_times": {"this_property": ["Our DFT code, r²SCAN+U single point with Bader charges (34 atoms, 225 k-points, spin-polarised): 1.8 min on 16 vCPUs (AMD EPYC)."]}}